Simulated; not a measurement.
{"formula": "SrAl2S4", "space_group": "Fddd", "property": "surface energy and band edges", "of": {"face": "(0 1 0)", "terminations": ["half a plane of Sr, with S at 0.60 Å beneath it as cut", "half a plane of Sr, with S at 0.60 Å beneath it as cut"]}, "method": {"name": "r²SCAN on a slab, with HSE06 for the band edges that are marked so", "program": "dft", "known_error": "In our tests on ten faces, ionisation energies were on average 0.4 eV off in HSE06 and 0.8 in r²SCAN, and up to 1.1 and 1.7 too low (MgO), and seven faces' affinities 0.3 and 0.4 eV off on average, and up to 0.9 and 1.2; the surface energy is untested."}, "notes": ["The band edges are the crystal's own, and leave out the face's states in the gap, which either side may hold.", "The cut leaves half of one plane on each side, and a face that ends in a whole plane can have very different values.", "The cut breaks 12.5 Sr–S (3.11 to 3.15 Å) and 3.1 Al–S (2.27 Å) bonds per nm², for the two new faces together.", "The slab's two sides end in the same planes, but their atoms may lie differently, so its energy and stress are their means, and any pair of numbers has one for each.", "The slab is bare and stoichiometric. A learned potential (PET-OMat) chose its cut and starting positions, from which r²SCAN relaxed it, with its middle held. A reconstruction may have been missed.", "The remaining notes are on the crystal's structure and ground state.", "The gap in r²SCAN is typically 20 to 30% too narrow, by our tests."], "caution": "Some of these results are doubtful; see the notes after them.", "structure": {"origin_choice": 2, "cell": {"a": 12.174, "b": 20.55, "c": 21.04}, "sites": [["Sr", "8a", 0.125, 0.125, 0.125], ["Sr", "8b", 0.125, 0.125, 0.625], ["Sr", "16g", 0.125, 0.125, 0.3736], ["Al", "32h", 0.084, 0.303, 0.2499], ["Al", "32h", 0.1219, 0.2627, 0.7504], ["S", "32h", 0.0007, 0, 0.9189], ["S", "32h", 0.0009, 0.2503, 0.6693], ["S", "32h", 0.0097, 0.3459, 0.4992], ["S", "32h", 0.014, 0.0747, 0.7507]], "relaxed_in": "r²SCAN", "starting_structure": "a calculated one from the Materials Project", "slab": {"atoms": 112, "thickness_A": 20.5, "surface_cell": {"a": 12.17, "b": 12.15, "gamma": 120.1}}}, "values": {"mean_surface_energy_J_per_m2": 0.77, "ionisation_energy_eV": [6.24, 5.75], "electron_affinity_eV": [2.08, 1.59], "ionisation_energy_hse06_eV": [6.65, 6.15], "electron_affinity_hse06_eV": [1.84, 1.34], "filled_surface_states_above_valence_top_eV": 1.22, "mean_tensile_surface_stress_averaged_over_directions_N_per_m": 0.0, "outer_atoms_move_out_from_slab_middle_A": [{"Sr": -0.5}, {"Sr": -0.33}]}, "ground_state": {"method": "r²SCAN", "program": "dft", "energy_above_hull_meV_per_atom": 0, "magnetic_order": "none"}, "notes_on_the_results": {"notes": ["Relaxing moves S atoms by up to 1.4 Å, so the values are of a face that has rearranged, and may no longer end as it was cut.", "Another cut of this face gives 0.68 J/m², as the mean of its two sides."]}, "run_times": {"this_property": ["The learned potential PET-OMat, first guess at the structure, which DFT may not use (56 atoms): 10 s on 4 vCPUs (AMD EPYC).", "The learned potential PET-OMat, screening and relaxations of candidate slabs, 4 runs: from 49 s (at most 128 atoms, 1 face) to 7.5 min (at most 200 atoms, 5 faces) on 16 vCPUs, summing to 17 min.", "r²SCAN single point, 21 runs: from 12 s (56 atoms, 12 k-points) to 2.2 min (168 atoms, 4 k-points, cell with vacuum) on 16 vCPUs (AMD EPYC), summing to 13 min.", "r²SCAN single point, 2 runs (56 atoms, 1 k-point, cell with vacuum): 26 s each on 4 vCPUs (AMD EPYC).", "r²SCAN relaxation in a fixed cell, 10 runs (4 k-points, cell with vacuum): from 30 s (56 atoms, 6 steps) to 2.9 min (168 atoms, 5 steps) on 16 vCPUs (AMD EPYC), summing to 12 min.", "r²SCAN single point with band energies, 6 runs: from 13 s (56 atoms, 9 k-points, bands at 1 k-point) to 6.4 min (168 atoms, 4 k-points, bands at 12 k-points, cell with vacuum) on 16 vCPUs (AMD EPYC), summing to 18 min.", "r²SCAN single point with band energies (56 atoms, 4 k-points, bands at 1 k-point): 22 s on 4 vCPUs (AMD EPYC).", "HSE06 single point with band energies (56 atoms, 4 k-points, bands at 1 k-point): 30 s on 32 vCPUs (AMD EPYC).", "HSE06 single point, 5 runs (cell with vacuum): from 37 s (56 atoms, 1 k-point) to 1.9 min (56 atoms, 4 k-points) on 16 vCPUs (AMD EPYC), summing to 6.3 min.", "Together these used 18 vCPU-hours.", "These runs were for 5 cuts of its faces together."]}}